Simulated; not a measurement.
{"formula": "MoO3", "space_group": "R3c", "property": "lattice thermal conductivity", "of": {"temperature_K": 600}, "method": {"name": "the phonons' Boltzmann equation with three-phonon, four-phonon and isotope scattering, and wave-like tunnelling between branches, on forces from r²SCAN", "program": "The DFT code, phono3py 4.13 and FourPhonon 1.3, with our own scripts for the force constants", "known_error": "In our test of r²SCAN near 300 K on 7 crystals with such strongly damped phonons, it was typically a factor of 1.4 from the measured value, and mostly too low."}, "notes": ["The conductivity is a mean over directions, for the perfect lattice as it is at 0 K, whether or not that survives to this temperature.", "The force constants were fitted to the forces in 170 randomly displaced supercells, with Born charges found by perturbation theory with r²SCAN.", "The strongest bonds set the cubic forces' share, which says little of a loosely held atom.", "The carriers' medians are weighted by the heat that each mode carries, and that of the free path needn't be the product of the other two. These medians follow whichever modes still carry the heat, so more scattering can raise them.", "Branches are counted from the lowest at each wavevector.", "The phonons' mesh has 1,089 wavevectors, and a listed mode's share of the heat is that of all its equivalent wavevectors together. The modes nearest Γ also stand for the longer waves that the mesh misses, so their shares, and those of the lowest frequencies, depend on the mesh. The four-phonon rates are sampled at random, so the lifetime and share of a mode that is scattered mostly that way can be far off.", "Tunnelling between branches is in the conductivity, and is left out of the shares of the heat and of the medians.", "The grains' walls are taken to scatter every phonon.", "Wavevectors q are in the reciprocal axes of the conventional cell.", "The remaining notes are on the crystal's structure and ground state.", "The gap in r²SCAN is typically 20 to 30% too narrow, by our tests."], "caution": "Some of these results are doubtful; see the notes after them.", "values": {"conductivity_W_per_m_K": 2.9, "conductivity_by_axis_W_per_m_K": {"a": 2.9, "b": 2.9, "c": 2.9}, "isotopically_pure_conductivity_W_per_m_K": 2.9, "conductivity_in_100_nm_grains_W_per_m_K": 2.7, "frequency_below_which_heat_is_carried_in_100_nm_grains_cm-1": {"50%": 98, "90%": 402}, "percent_of_heat_by_the_lowest_three_branches_in_100_nm_grains": 61, "lattice_thermal_diffusivity_mm2_per_s": 1.1, "isochoric_heat_capacity_MJ_per_m3_K": 2.77, "heat_carriers": {"median_free_path_nm": 3.8, "median_speed_km_per_s": 3.0, "median_lifetime_ps": 1.2, "percent_of_heat_capacity_that_carries_half_the_heat": 4.2}, "frequency_below_which_heat_is_carried_cm-1": {"50%": 94, "90%": 384}, "percent_of_heat_by_frequency_cm-1": {"0 to 100": 54, "100 to 200": 26, "200 to 300": 5, "300 to 400": 6, "400 to 500": 1, "500 to 600": 0, "600 to 700": 0, "700 to 800": 7, "over 800": 2}, "percent_of_heat_by_branch": {"1": 19, "2": 25, "3": 20, "4": 5, "5": 10, "6": 2, "7 to 24": 20}, "modes_that_carry_the_most_heat": [{"branch": 3, "at": "q = (1/11, 0, 0)", "equivalent_wavevectors": 6, "frequency_cm-1": 33, "speed_km_per_s": 5.7, "lifetime_ps": 7.5, "percent_of_heat": 3.4}, {"branch": 3, "at": "q = (0, 0, 1/3)", "equivalent_wavevectors": 2, "frequency_cm-1": 52, "speed_km_per_s": 6.0, "lifetime_ps": 8.3, "percent_of_heat": 2.0}, {"branch": 1, "at": "q = (1/11, 0, 0)", "equivalent_wavevectors": 6, "frequency_cm-1": 18, "speed_km_per_s": 3.2, "lifetime_ps": 13, "percent_of_heat": 1.9}, {"branch": 3, "at": "q = (1/11, 0, 1/3)", "equivalent_wavevectors": 6, "frequency_cm-1": 57, "speed_km_per_s": 5.5, "lifetime_ps": 3.4, "percent_of_heat": 1.6}, {"branch": 2, "at": "q = (1/11, 1/11, 1/3)", "equivalent_wavevectors": 12, "frequency_cm-1": 47, "speed_km_per_s": 3.5, "lifetime_ps": 5.2, "percent_of_heat": 1.5}, {"branch": 2, "at": "q = (1/11, 0, 0)", "equivalent_wavevectors": 6, "frequency_cm-1": 20, "speed_km_per_s": 3.6, "lifetime_ps": 8.2, "percent_of_heat": 1.4}, {"branch": 1, "at": "q = (0, 1/11, 1/3)", "equivalent_wavevectors": 6, "frequency_cm-1": 32, "speed_km_per_s": 3.1, "lifetime_ps": 9.3, "percent_of_heat": 1.4}, {"branch": 2, "at": "q = (1/11, 0, 1/3)", "equivalent_wavevectors": 6, "frequency_cm-1": 32, "speed_km_per_s": 3.2, "lifetime_ps": 7.5, "percent_of_heat": 1.2}], "heat_capacity_weighted_anharmonic_linewidth_percent_of_frequency": 4.8, "cubic_forces_at_classical_thermal_displacements_percent_of_harmonic": 20, "four_phonon_percent_of_heat_carrying_phonons_scattering": 18, "tunnelling_percent_of_conductivity": 17}, "structure": {"cell": {"a": 5.266, "c": 13.459}, "sites": [["Mo", "6a", 0, 0, 0], ["O", "18b", 0.0002, 0.4286, 0.2747]], "relaxed_in": "r²SCAN", "starting_structure": "a calculated one from the Alexandria database"}, "ground_state": {"method": "r²SCAN", "program": "dft", "energy_above_hull_meV_per_atom": 14, "magnetic_order": "none"}, "notes_on_the_results": {"notes": ["The conductivity would be 20% higher without four-phonon scattering, and 4% lower in the relaxation-time approximation.", "Our own correction for the longest sound waves, which phono3py's mesh samples poorly, gives 6% of the conductivity.", "Tunnelling isn't calculated again for the mean values without four-phonon scattering, with one isotope of each element and in grains, but is held at 0.51 W/(m K).", "By the fitted force constants, the lowest optical mode at Γ is 73 cm⁻¹, with 88% of its kinetic energy on O and 12% on Mo; and the lowest mode of the waves that double the cell, at q = (0, 1/2, 1), is 76 cm⁻¹, with 59% of its kinetic energy on Mo and 41% on O.", "At 600 K its phonons are strongly damped. Heat then also shifts their frequencies, which is left out, and can change the value by a third or more.", "A separate calculation of its harmonic spectrum, by frozen waves, found no imaginary mode at its own wavevectors.", "The remaining notes are on the crystal's structure and ground state.", "The crystal's relaxation began in space group Cc with 8 atoms in the primitive cell, and ended within 0.03 Å of the higher symmetry of space group R3c.", "The crystal lies 14 meV per atom above another structure of this formula, one from the Materials Project in space group P2_1/c."]}, "run_times": {"this_property": ["Drawing of randomly displaced supercells: 2 s on 4 vCPUs (Intel Xeon).", "r²SCAN single point, 174 runs: from 7 s (24 atoms, 12 k-points) to 24 s (40 atoms, 9 k-points) on 4 vCPUs (AMD EPYC), summing to 40 min.", "r²SCAN DFPT permittivity and Born charges with their ground state (8 atoms, 5×5×5 k-mesh, further k-points of its own for the field's response): 9 s on 16 vCPUs (AMD EPYC).", "phono3py and FourPhonon, phonon Boltzmann transport with three-phonon scattering and randomly sampled four-phonon processes, after a fit of force constants to given forces (8 atoms, 1,089 three-phonon q-points): 3.1 min on 16 vCPUs (AMD EPYC).", "Together these used 3.5 vCPU-hours."]}}